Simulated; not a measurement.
{"formula": "C4H8N10O6", "space_group": "P-1", "property": "effective masses", "method": {"name": "r²SCAN+rVV10 without spin–orbit coupling or phonons, as the bare bands' conductivity masses, averaged over each edge's carriers at 300 K", "program": "The DFT code and BoltzTraP2 26.3.1"}, "notes": ["A carrier's mass is the harmonic mean over directions.", "The distance to the next band is the least at one k-point, among the states within 0.1 eV of the edge.", "A density-of-states mass gives the effective density of states at 300 K, and can lie under the conductivity mass where a band isn't parabolic.", "Values are capped at 50 mₑ. A heavier mass is only rough, and the interpolation's noise can make it far too light.", "Coordinates of k are in the reciprocal axes of the conventional cell.", "The remaining notes are on the crystal's structure and ground state.", "In a crystal of molecules, the gap in r²SCAN+rVV10 was typically 35 to 45% narrower than by G₀W₀ in our tests."], "structure": {"cell": {"a": 7.334, "b": 8.425, "c": 9.801, "alpha": 72.76, "beta": 82.6, "gamma": 66.69}, "sites": [["C", "2i", 0.0195, 0.1595, 0.2238], ["C", "2i", 0.0386, 0.812, 0.6348], ["C", "2i", 0.0701, 0.7195, 0.9073], ["C", "2i", 0.2228, 0.5431, 0.9358], ["H", "2i", 0.2103, 0.6077, 0.3638], ["H", "2i", 0.2827, 0.4951, 0.233], ["H", "2i", 0.2809, 0.1187, 0.7051], ["H", "2i", 0.3432, 0.384, 0.4023], ["H", "2i", 0.4481, 0.5267, 0.3127], ["H", "2i", 0.4414, 0.1479, 0.7966], ["H", "2i", 0.4538, 0.9398, 0.8125], ["H", "2i", 0.4781, 0.9469, 0.3401], ["O", "2i", 0.0135, 0.2447, 0.86], ["O", "2i", 0.0389, 0.2407, 0.5641], ["O", "2i", 0.1766, 0.0329, 0.0598], ["O", "2i", 0.2669, 0.1656, 0.405], ["O", "2i", 0.3142, 0.7353, 0.4867], ["O", "2i", 0.3292, 0.8165, 0.6738], ["N", "2i", 0.0243, 0.205, 0.9895], ["N", "2i", 0.0905, 0.1998, 0.4486], ["N", "2i", 0.1625, 0.0154, 0.2015], ["N", "2i", 0.2351, 0.7861, 0.5939], ["N", "2i", 0.2922, 0.4393, 0.0657], ["N", "2i", 0.307, 0.4582, 0.8344], ["N", "2i", 0.3183, 0.5053, 0.3291], ["N", "2i", 0.4229, 0.2861, 0.0429], ["N", "2i", 0.4223, 0.0666, 0.7427], ["N", "2i", 0.4311, 0.2977, 0.9056]], "relaxed_in": "r²SCAN+rVV10", "starting_structure": "a measured one from the Crystallography Open Database"}, "values": {"electron_mass_mₑ": 15, "electron_masses_by_direction_mₑ": {"along a": 5.3, "at 18° from the normal to the ac plane": "over 50", "at 2° from the normal to the ab plane": "over 50"}, "electron_density_of_states_mass_mₑ": 13, "effective_density_of_conduction_states_at_300_K_per_cm3": 1.2e+21, "conduction_bottom_at": "zone-boundary point k = (0.5, 0.5, 0)", "distance_to_the_next_conduction_band_eV": 0.27, "hole_mass_mₑ": 20, "hole_masses_by_direction_mₑ": {"along c": 9.9, "at 17° from the normal to the ac plane": 22, "at 6° from the normal to the bc plane": "over 50"}, "hole_density_of_states_mass_mₑ": 11, "effective_density_of_valence_states_at_300_K_per_cm3": 8.9e+20, "valence_top_at": "zone-boundary point k = (0.5, 0, 0)", "distance_to_the_next_valence_band_eV": 0.03}, "ground_state": {"method": "r²SCAN+rVV10", "program": "dft", "energy_above_hull_meV_per_atom": 534, "magnetic_order": "none"}, "notes_on_the_results": {"notes": ["The conduction band comes within 0.02 eV of its bottom at the zone-boundary point k = (0.5, 0, 0) too.", "Electrons, whose edge lies at the zone-boundary point k = (0.5, 0.5, 0): 5.28 mₑ along a, 130 at 18° from the normal to the ac plane and 1000 at 2° from the normal to the ab plane, with a harmonic mean of 15.2. Their band comes within 0.02 eV of that edge at the zone-boundary point k = (0.5, 0, 0), where the gap counts as direct. Their density-of-states mass, with all bands and valleys, is 13.2 mₑ. At the edge's own wavevector, the next band lies 0.36 eV higher. Among the states within 0.1 eV of the edge, that vertical distance falls to about 0.27 eV.", "Holes, whose edge lies at the zone-boundary point k = (0.5, 0, 0): 9.87 mₑ along c, 22.4 at 17° from the normal to the ac plane and 140 at 6° from the normal to the bc plane, with a harmonic mean of 19.6. Their density-of-states mass, with all bands and valleys, is 10.8 mₑ. At the edge's own wavevector, the next band lies 0.26 eV lower. Among the states within 0.1 eV of the edge, that vertical distance falls to about 0.03 eV.", "The remaining notes are on the crystal's structure and ground state.", "Another structure of this formula, in space group P2_1/c, made of separate C₄H₄O₄N₁₀ and H₂O groups, lies 147 meV per atom below the crystal."], "on_the_method": {"known_error": "We have no test on crystals of molecules or on bands as narrow as its electrons' and holes', whose masses depend strongly on the functional, and whose real carriers often hop as small polarons."}}, "run_times": {"this_property": ["r²SCAN+rVV10 single point with band energies, 5 runs (56 atoms, 18 k-points): from 7 s (bands at 1 k-point) to 49 s (bands at 320 k-points) on 16 vCPUs (AMD EPYC), summing to 2.3 min.", "BoltzTraP2, band interpolation and Boltzmann transport (56 atoms, 6 bands, 174 irreducible k-points): 3 s on 4 vCPUs (AMD EPYC).", "Together these used 37 vCPU-minutes."]}}